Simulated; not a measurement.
{"formula": "Na3PdRh3S8", "space_group": "R-3m", "property": "band gap", "method": {"name": "HSE06, without phonons or spin–orbit coupling, but for the values that name the coupling", "program": "dft", "known_error": "In our tests on 13 compounds of Ru, Rh or Os without moments, to which it gave under 2.3 eV, HSE06's gap was always wider than the measured one, by 0.35 eV on average."}, "notes": ["HSE06's band edges were sought on its k-mesh, at points where the ground state's bands lie at or near their edges, and where its own levels pointed to a narrower gap. So a place that symmetry doesn't fix is usually taken from those bands, and is only rough.", "Coordinates of k are in the reciprocal axes of the conventional cell."], "structure": {"cell": {"a": 7.152, "c": 19.127}, "sites": [["Na", "9d", 0.5, 0, 0.5], ["Pd", "3a", 0, 0, 0], ["Rh", "9e", 0.5, 0, 0], ["S", "6c", 0, 0, 0.2698], ["S", "18h", 0.1655, 0.8345, 0.6032]], "relaxed_in": "r²SCAN", "starting_structure": "a calculated one from the Alexandria database"}, "values": {"band_gap_eV": 1.46, "gap_type": "indirect, but nearly direct", "valence_top_at": "near k = (0.02, 0.35, 1.19)", "conduction_bottom_at": "zone-boundary point k = (0, 0.5, 1)", "least_direct_gap_eV": 1.48, "least_direct_gap_at": "zone-boundary point k = (0, 0.5, 1)", "band_gap_with_spin_orbit_eV": 1.45}, "ground_state": {"method": "r²SCAN", "program": "dft", "energy_above_hull_meV_per_atom": 11, "band_gap_eV": 0.7, "magnetic_order": "none"}, "notes_on_the_results": {"notes": ["At their nearest, the two edges' k-points lie 0.15 Å⁻¹ apart.", "The gap with spin–orbit coupling is HSE06's, less the 0.01 eV that the coupling takes from the gap in r²SCAN on this structure."]}, "run_times": {"this_property": ["HSE06 single point with band energies (15 atoms, 4×4×4 k-mesh, bands at 1 k-point): 35 s on 16 vCPUs (Intel Xeon).", "r²SCAN+SOC single point with band energies (15 atoms, 4×4×4 k-mesh, with a search for the band edges over many further k-points): 17 s on 16 vCPUs (Intel Xeon).", "Together these used 14 vCPU-minutes.", "Of these, the runs added for a study of the band edges with spin–orbit coupling (methods run: r²SCAN+SOC) used 4.5 vCPU-minutes.", "A calculation may also rest on runs that weren't added for it."]}}